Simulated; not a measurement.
{"formula": "KAcSnSe3", "space_group": "P2_1/m", "property": "orbital make-up of the electronic states", "method": {"name": "r²SCAN+rVV10, with Löwdin's projections of the states", "program": "our DFT code", "known_error": "In our tests on 61 crystals, our DFT code and VASP agreed within 0.05 eV on a centre and 1 point on a share nine times in ten, but another choice of orbitals often changes a share by 10 to 60% of itself, and typically moves a centre by 0.1 eV, or by 0.3 for an early metal's d and 0.7 for a metal's p."}, "notes": ["Our DFT code projects the states on free atoms' orbitals, made orthogonal by Löwdin's method, and our own script averages over energy, so counts and shares are approximate.", "A shell's centre is the mean energy of the middle 80% of its filled states, over all its element's atoms, and its marks are the means around their 10% and 90% points. Its count includes its share of the bonds, so a formally empty shell has one too.", "Energies are from the valence-band top, and states are counted down to −12 eV, or −17 for K 3p, Ac 6d, Sn 5s, Sn 5p and Se 4p. A shell may have gaps between its marks, so its centre is a mean and needn't be a level. Weight in a distant band can pull a mark far out, and the centre too.", "The shares of the highest filled and the lowest empty state are means over any states that are degenerate with them. Those within 0.3 eV can differ, since a flatter band nearby can outweigh that state.", "The rest of the states lies in shells that aren't named, such as most elements' outer s, or in no orbital, as between the atoms. Most metals' empty p shells aren't projected on, so their neighbours' counts and shares take in part of that weight.", "The d shell of Ac is wide enough to take in part of the neighbours' states, so its weight in the filled states can be too high.", "The f shell of Ac is empty in the free atom, so its count is mixed in from other states, and its weight in the filled states depends much on the projection.", "These states are calculated without spin–orbit coupling, which would split Se 4p and Sn 5p.", "The remaining notes are on the crystal's structure and ground state.", "The gap in r²SCAN+rVV10 is typically 20 to 30% too narrow, by our tests."], "caution": "The crystal's structure or ground state is in some doubt; see the notes after the results.", "values": {"filled_shells": {"K 3p": {"electrons_per_atom": 6.0, "centre_eV": -13.8, "lower_mark_eV": -13.9, "upper_mark_eV": -13.7}, "Ac 6d": {"electrons_per_atom": 1.8, "centre_eV": null, "lower_mark_eV": null, "upper_mark_eV": -1.3}, "Ac 5f": {"electrons_per_atom": 0.4, "centre_eV": -2.09, "lower_mark_eV": -8.9, "upper_mark_eV": -0.8}, "Sn 5s": {"electrons_per_atom": 1.7, "centre_eV": -5.94, "lower_mark_eV": -9.5, "upper_mark_eV": -0.6}, "Sn 5p": {"electrons_per_atom": 2.0, "centre_eV": null, "lower_mark_eV": null, "upper_mark_eV": -0.9}, "Se 4p": {"electrons_per_atom": 4.7, "centre_eV": -1.94, "lower_mark_eV": -3.7, "upper_mark_eV": -0.9}}, "shares_within_0.3_eV_of_the_valence_band_top_percent": {"Se 4p": 55, "Sn 5s": 25, "Sn 5p": 10, "Ac 6d": 4, "Ac 5f": 2, "the rest": 4}, "shares_within_0.3_eV_of_the_conduction_band_bottom_percent": {"Sn 5p": 54, "Se 4p": 18, "Sn 5s": 12, "Ac 5f": 2, "Ac 6d": 1, "the rest": 13}, "shares_of_the_highest_filled_state_percent": {"Se 4p": 56, "Sn 5s": 26, "Sn 5p": 7, "Ac 6d": 6, "Ac 5f": 2, "the rest": 4}, "shares_of_the_lowest_empty_state_percent": {"Sn 5p": 56, "Se 4p": 13, "Sn 5s": 10, "Ac 5f": 2, "Ac 6d": 1, "the rest": 18}}, "structure": {"cell": {"a": 8.531, "b": 4.354, "c": 11.576, "beta": 102.66}, "sites": [["K", "2e", 0.2516, 0.25, 0.2821], ["Ac", "2e", 0.667, 0.25, 0.1491], ["Sn", "2e", 0.1372, 0.25, 0.5592], ["Se", "2e", 0.0668, 0.25, 0.7713], ["Se", "2e", 0.5931, 0.25, 0.8779], ["Se", "2e", 0.6541, 0.25, 0.4179]], "relaxed_in": "r²SCAN+rVV10", "starting_structure": "a calculated one from the Alexandria database"}, "ground_state": {"method": "r²SCAN+rVV10", "program": "our DFT code", "energy_above_hull_meV_per_atom": 76, "magnetic_order": "none"}, "notes_on_the_results": {"notes": ["Part of Ac 6d lies far down, among the s bands, which pull its lower mark down to −12.1 eV, and can pull its centre too, which comes out at −3.54 eV, so neither is given as a value.", "Part of Sn 5p lies far down, among the s bands, which pull its lower mark down to −10.9 eV, and can pull its centre too, which comes out at −3.44 eV, so neither is given as a value.", "The highest energy at which K 3p holds most of the states is −13.73 eV, and the next band begins 0.80 eV above that.", "The remaining notes are on the crystal's structure and ground state.", "The crystal's strongest bonds, judged by their lengths, formed layers before its relaxation, and now form a three-dimensional network."]}, "run_times": {"this_property": ["Our DFT code, r²SCAN+rVV10 single point with density of states (12 atoms, 54 k-points, 455-point k-mesh for the density of states): 1.8 min on 16 vCPUs (Intel Xeon)."]}}